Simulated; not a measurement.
{"formula": "LaCuTeS", "space_group": "P2_1/c", "property": "point defect", "of": {"defect": "Gd on La's site"}, "method": {"name": "r²SCAN supercell at one k-point, searched from several starting structures in PBEsol, corrected for its size, and set against HSE06's band edges, with the 4f electrons of Gd held in the core, as many as Gd³⁺ has, but put in the valence for a final correction to the energy", "program": "VASP 6.6.1, with our DFT code for the band edges and the permittivity, and pydefect 0.10.1 for the correction", "known_error": "This sort of defect wasn't checked systematically, but donors' levels deeper than 0.1 eV were 0.4 eV from measured ones on average, and anion vacancies' 0.6 eV; any level at which the 4f shell of Gd gains or loses an electron is missing, and so is any charge that needs one; formation energies were 0.5 eV off for Schottky and Frenkel pairs, nearly all in halides, and a like calculation of neutral oxygen vacancies was 0.8 eV off. The correction for Gd's 4f electrons hasn't been checked against measurement."}, "notes": ["Charges from +2 to −2 were calculated, in a supercell of 48 atoms whose images lie 10.2 Å apart. There, at one mean-value k-point, away from Γ, VASP relaxed 15 defect structures with PBEsol, and then, with r²SCAN, the best at each charge that the defect held. A relaxation stops, often at its first step in the second functional, once it is predicted to gain under 4 meV more in the first or 8 meV in the second, and that gain is counted. One that runs out of steps may have up to 50 meV left. The size correction (after Kumagai and Oba) uses a static permittivity of 20 to 26 by axis.", "An electron that might trap itself beside it wasn't sought. Only the nearest neighbours are listed, so longer bonds may be left out.", "The remaining notes are on the crystal's structure and ground state.", "r²SCAN puts Cu's and Ag's filled d levels too high, so such a compound's gap is typically 0.6 to 1.1 eV too narrow, and can close.", "With spin–orbit coupling a gap in r²SCAN is usually too narrow, so it needn't be nearer the real one than the gap without."], "values": {"host_band_gap_eV": 1.07, "stable_charges": [0], "transition_levels": [], "formation_energy_with_fermi_level_at_valence_band_top_eV": {"0": 0.09}, "formation_energy_with_fermi_level_in_mid_gap_eV": 0.09, "growth_for_these_energies": {"favours_the_defect": "most", "chemical_potentials_from_elements_at_0_K_eV": {"Gd": -3.83, "La": -4.41}, "in_equilibrium_with": ["elemental Cu", "solid Cu₇Te₄ from OQMD", "solid Gd₂TeS₂ (structure by analogy)"]}}, "structure": {"cell": {"a": 6.514, "b": 7.792, "c": 7.512, "beta": 94.69}, "sites": [["La", "4e", 0.1428, 0.0292, 0.2765], ["Cu", "4e", 0.4289, 0.6541, 0.4564], ["Te", "4e", 0.3805, 0.1088, 0.7228], ["S", "4e", 0.0948, 0.7277, 0.4999]], "relaxed_in": "r²SCAN", "starting_structure": "a measured one from the Crystallography Open Database"}, "ground_state": {"method": "r²SCAN", "program": "our DFT code", "energy_above_hull_meV_per_atom": 0, "magnetic_order": "none"}, "notes_on_the_results": {"notes": ["Aligned by the mean electrostatic potential, HSE06's valence-band top lies 0.37 eV below r²SCAN's, and its conduction-band bottom level with r²SCAN's, whose gap is 0.69 eV with the supercell's settings. These values leave out spin–orbit coupling, which narrows the ground state's gap by 0.14 eV. Unless it is said below, a deep level stays put while those edges move, so its depth changes by that edge's shift.", "The defect is neutral at every Fermi level, with no level in the gap.", "At a charge of 0, it has 4 S at 2.75 to 3.04 Å, 4 Te at 3.22 to 3.69 Å and 1 Cu at 3.39 Å, where La had 4 S at 2.88 to 3.04 Å, 4 Te at 3.26 to 3.63 Å and 1 Cu at 3.47 Å.", "The 4f electrons of Gd are held in the core, so any band edge, level or trapping that they would bring is left out. But the competing phases have those electrons in the valence. So VASP repeated the finished supercell that way at a charge of 0, with the atoms held and seven more unpaired electrons, and likewise the ferromagnetic metal. That moved the formation energy by +0.13 eV at 0, which the energies here include. Much of the conduction-band bottom lies on La, whose 4f levels r²SCAN misplaces, so the defect's levels are less sure than usual."]}, "run_times": {"this_property": ["Our DFT code, r²SCAN single point (16 atoms, 24 k-points): 17 s on 4 vCPUs (AMD EPYC).", "Our DFT code, HSE06 single point, 2 runs (16 atoms, 48 k-points): 2.9 min each on 32 vCPUs (AMD EPYC).", "Our DFT code, r²SCAN single point with band energies (16 atoms, 54 k-points, bands at 4 k-points): 23 s on 4 vCPUs (AMD EPYC).", "Our DFT code, r²SCAN DFPT Γ-point phonons, permittivity and Born charges with their ground state (16 atoms, 112 k-points, further k-points of its own for the field's response): 10 min on 16 vCPUs (AMD EPYC).", "pydefect, finite-size charge corrections, 12 runs: 2 to 3 s each on 4 vCPUs (AMD EPYC), summing to 33 s.", "Its runs, timed or not, include those on the perfect crystal, and any on an element, but not those behind its hull of competing phases."]}}